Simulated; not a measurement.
{"series": "On fluorinated α-Al₂O₃(0001), with 15.3 F per nm², GaL₃ hands one L to one Al atom, and leaves with one of the surface's halogen atoms", "what_changes": "the ligand L", "about": "These values are gathered from the members' own records, and the series may have further members that aren't given here. A pair of members is compared in the methods that have both. The methods disagree on it if two put it in opposite orders, each by more than any stated margin, and it's otherwise too close to tell if one is within that margin. Signs are counted likewise. A percentage is null where the mean size is within the margin. Agreement between methods doesn't show that they're right.", "quantities": [{"quantity": "the adsorption energy, in eV", "methods_and_checks": ["A model of a step in thermal atomic layer etching. Materials and reagents are varied systematically, so this pair needn't be a known or workable etch. A star marks what is bound to the surface. Each gas is the one written molecule, though some would condense or form dimers, as those of Al and Ga do strongly. Plane-wave PAW DFT on slabs in the DFT code, with no zero-point terms. A learned potential proposed the structures, r²SCAN+rVV10 converged them, and any other method is a single point on those. This sort missed our check against the temperatures at which chlorosilanes begin to exchange Cl for F on fluoride powders, which tests only an order. Over 14 cases, the path's highest point over the free reagent in r²SCAN+rVV10 put 16 of 22 like pairs (73%) in the measured order, where the mark was 75% and chance gives 50%. No other reagent or sort of surface was tested. Si(CH₃)₄, which doesn't react, lay above SiCl₄ on 5 of the 5 fluorides that have both values, where the mark was 5 of 6. No single step's measured barrier was found. RPBE has no dispersion term, so can put a state that dispersion binds, as it does a large adsorbed molecule, far too high. The methods' agreement is therefore also counted without it. A search with twice the effort and another seed led DFT to a highest saddle or a product over 0.1 eV lower in 8 of 28 repeated cases (by up to 1.19 eV), and to another sort of outcome in 3. On bare oxides alone, it found a lower one in 4 of 7. "], "members": [{"member": "CH₃", "note": "F* + Ga(CH₃)₃ → CH₃* + GaF(CH₃)₂. Its own record lists a doubt.", "r²SCAN+rVV10": -0.4, "HSE06-D3(BJ)": -0.49, "rev-vdW-DF2": -0.33, "RPBE": 0.24, "ωB97M-V": -0.42}, {"member": "Cl", "note": "F* + GaCl₃ → Cl* + GaFCl₂. Its own record lists a doubt.", "r²SCAN+rVV10": -0.39, "HSE06-D3(BJ)": -0.51, "rev-vdW-DF2": -0.32, "RPBE": 0.21, "ωB97M-V": -0.41}, {"member": "NMe₂", "note": "F* + Ga(NMe₂)₃ → NMe₂* + GaF(NMe₂)₂. NMe₂ is dimethylamide. Its own record lists a doubt.", "r²SCAN+rVV10": -0.65, "HSE06-D3(BJ)": -0.79, "rev-vdW-DF2": -0.54, "RPBE": 0.5, "ωB97M-V": -0.72}], "agreement": {"margin": 0.03, "all methods but RPBE": {"on_each_member's_sign": {"agree": 3, "disagree": 0}, "on_each_pair's_order": {"agree": 2, "disagree": 0, "too_close_to_tell": 1}}, "all methods": {"on_each_member's_sign": {"agree": 0, "disagree": 3}, "on_each_pair's_order": {"agree": 0, "disagree": 2, "too_close_to_tell": 1}}, "HSE06-D3(BJ) against r²SCAN+rVV10": {"on_each_member's_sign": {"agree": 3, "disagree": 0}, "on_each_pair's_order": {"agree": 2, "disagree": 0, "too_close_to_tell": 1}, "mean_difference": -0.117, "mean_absolute_difference_as_percent_of_the_mean_size": 24.3, "mean_absolute_difference_in_changes_between_members_as_percent_of_their_mean_size": 19.2}, "rev-vdW-DF2 against r²SCAN+rVV10": {"on_each_member's_sign": {"agree": 3, "disagree": 0}, "on_each_pair's_order": {"agree": 2, "disagree": 0, "too_close_to_tell": 1}, "mean_difference": 0.0833, "mean_absolute_difference_as_percent_of_the_mean_size": 17.4, "mean_absolute_difference_in_changes_between_members_as_percent_of_their_mean_size": 15.4}, "ωB97M-V against r²SCAN+rVV10": {"on_each_member's_sign": {"agree": 3, "disagree": 0}, "on_each_pair's_order": {"agree": 2, "disagree": 0, "too_close_to_tell": 1}, "mean_difference": -0.0367, "mean_absolute_difference_as_percent_of_the_mean_size": 7.6, "mean_absolute_difference_in_changes_between_members_as_percent_of_their_mean_size": 19.2}, "RPBE against r²SCAN+rVV10": {"on_each_member's_sign": {"agree": 0, "disagree": 3}, "on_each_pair's_order": {"agree": 0, "disagree": 2, "too_close_to_tell": 1}, "mean_difference": 0.797, "mean_absolute_difference_as_percent_of_the_mean_size": 166.0, "mean_absolute_difference_in_changes_between_members_as_percent_of_their_mean_size": 211.5}}}, {"quantity": "the reaction energy, in eV", "methods_and_checks": ["A model of a step in thermal atomic layer etching. Materials and reagents are varied systematically, so this pair needn't be a known or workable etch. A star marks what is bound to the surface. Each gas is the one written molecule, though some would condense or form dimers, as those of Al and Ga do strongly. Plane-wave PAW DFT on slabs in the DFT code, with no zero-point terms. A learned potential proposed the structures, r²SCAN+rVV10 converged them, and any other method is a single point on those. This sort missed our check against the temperatures at which chlorosilanes begin to exchange Cl for F on fluoride powders, which tests only an order. Over 14 cases, the path's highest point over the free reagent in r²SCAN+rVV10 put 16 of 22 like pairs (73%) in the measured order, where the mark was 75% and chance gives 50%. No other reagent or sort of surface was tested. Si(CH₃)₄, which doesn't react, lay above SiCl₄ on 5 of the 5 fluorides that have both values, where the mark was 5 of 6. No single step's measured barrier was found. RPBE has no dispersion term, so can put a state that dispersion binds, as it does a large adsorbed molecule, far too high. The methods' agreement is therefore also counted without it. A search with twice the effort and another seed led DFT to a highest saddle or a product over 0.1 eV lower in 8 of 28 repeated cases (by up to 1.19 eV), and to another sort of outcome in 3. On bare oxides alone, it found a lower one in 4 of 7. "], "members": [{"member": "CH₃", "note": "F* + Ga(CH₃)₃ → CH₃* + GaF(CH₃)₂. Its own record lists a doubt.", "r²SCAN+rVV10": 1.61, "HSE06-D3(BJ)": 1.51, "rev-vdW-DF2": 1.5, "RPBE": 1.68, "ωB97M-V": 1.58}, {"member": "Cl", "note": "F* + GaCl₃ → Cl* + GaFCl₂. The surface after is in the lowest form that was found with the ligand on that atom, and not the path's own. Its own record lists a doubt.", "r²SCAN+rVV10": 1.5, "rev-vdW-DF2": 1.44, "RPBE": 1.62, "HSE06-D3(BJ)": 1.38, "ωB97M-V": 1.43}, {"member": "NMe₂", "note": "F* + Ga(NMe₂)₃ → NMe₂* + GaF(NMe₂)₂. NMe₂ is dimethylamide. The surface after is in the lowest form that was found with the ligand on that atom, and not the path's own. Its own record lists a doubt.", "r²SCAN+rVV10": 1.27, "rev-vdW-DF2": 1.28, "RPBE": 1.87, "HSE06-D3(BJ)": 1.14, "ωB97M-V": 1.17}], "agreement": {"margin": 0.03, "all methods but RPBE": {"on_each_member's_sign": {"agree": 3, "disagree": 0}, "on_each_pair's_order": {"agree": 3, "disagree": 0}}, "all methods": {"on_each_member's_sign": {"agree": 3, "disagree": 0}, "on_each_pair's_order": {"agree": 1, "disagree": 2}}, "HSE06-D3(BJ) against r²SCAN+rVV10": {"on_each_member's_sign": {"agree": 3, "disagree": 0}, "on_each_pair's_order": {"agree": 3, "disagree": 0}, "mean_difference": -0.117, "mean_absolute_difference_as_percent_of_the_mean_size": 8.0, "mean_absolute_difference_in_changes_between_members_as_percent_of_their_mean_size": 8.8}, "rev-vdW-DF2 against r²SCAN+rVV10": {"on_each_member's_sign": {"agree": 3, "disagree": 0}, "on_each_pair's_order": {"agree": 3, "disagree": 0}, "mean_difference": -0.0533, "mean_absolute_difference_as_percent_of_the_mean_size": 4.1, "mean_absolute_difference_in_changes_between_members_as_percent_of_their_mean_size": 35.3}, "ωB97M-V against r²SCAN+rVV10": {"on_each_member's_sign": {"agree": 3, "disagree": 0}, "on_each_pair's_order": {"agree": 3, "disagree": 0}, "mean_difference": -0.0667, "mean_absolute_difference_as_percent_of_the_mean_size": 4.6, "mean_absolute_difference_in_changes_between_members_as_percent_of_their_mean_size": 20.6}, "RPBE against r²SCAN+rVV10": {"on_each_member's_sign": {"agree": 3, "disagree": 0}, "on_each_pair's_order": {"agree": 1, "disagree": 2}, "mean_difference": 0.263, "mean_absolute_difference_as_percent_of_the_mean_size": 18.0, "mean_absolute_difference_in_changes_between_members_as_percent_of_their_mean_size": 155.9}}}]}